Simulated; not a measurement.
{"fragment": "Al(CH3)2Br", "formula": "AlC2H6Br", "face": "W(110)", "about": "Part of a network of reactions for the thermal atomic layer deposition of W on itself. The slab was cut from the crystal at rev-vdW-DF2's lattice (a = 3.172 Å), and is 6.7 Å thick, with its lowest 50% of atoms held. In rev-vdW-DF2's tests of this slab with Cl, CO and an adatom, a finer k-mesh than the energies' moved an energy of adsorption by up to 0.04 eV (2.1%), a wider cell (where the site was the same) by 0.010 eV (0.5%), and more held layers by 0.02 eV (0.8%), where the percentages are of those energies' mean size.", "method": "Plane-wave PAW DFT. rev-vdW-DF2 made the structures and vibrations, from starts that learned potentials proposed, and r²SCAN+rVV10, optB88-vdW and RPBE are single points on those structures. optB88-vdW is close kin to rev-vdW-DF2, so their agreement shows little, and RPBE has no dispersion, so it binds large fragments too weakly. A star marks what is adsorbed. Each fragment is alone in its cell on a clean face, where a film that grows is crowded and rough. Energies are electronic, with no zero-point energy unless they say so. The slab is W64, with its lowest 32 atoms held, in a cell of 1.14 nm² by 25 Å, with a dipole correction. Its k-mesh is 3×3 for structures and 3×3 for energies, which are extrapolated from a Gaussian smearing of 0.2 eV. Each energy had a search for lower electronic states. rev-vdW-DF2's also tested for a magnet, and the other methods have spin only where it found one. Free molecules and solids were relaxed in rev-vdW-DF2 too, in cells and meshes of their own, and each method has one cutoff for them and the slab. Atoms count as bonded within 1.22 times the sum of their covalent radii plus 0.1 Å, and hollows of different stacking aren't told apart. Wavenumbers are with the slab held still, so by the reduced mass the stretch of a bond to one of its atoms is too low, by up to about half where that atom is much the lighter.", "search": "The learned potential PET-MAD relaxed 112 starts, which were made by docking it at random sites. It then tried 64 changes to the lowest. Another learned potential relaxed 144 more starts. DFT relaxed 2 of the proposed structures.", "known_errors": ["Against 9 binding energies of H, O and small molecules on Ru, Rh and Ir, derived from measurements, the mean absolute error was 0.33 eV (29% of the mean size) in rev-vdW-DF2, 0.49 (43%) in r²SCAN+rVV10, 0.33 (29%) in optB88-vdW and 0.29 (25%) in RPBE. In rev-vdW-DF2, all of them were too strong. RPBE's error is mostly that of NH₃ and two alkanes, which it binds too weakly or not at all. In rev-vdW-DF2, 7 differences between them of over 0.2 eV (0.61 on average) were 25% off, and 100% had the right sign. So rev-vdW-DF2 missed our pass mark (0.2 eV and 25%, with differences under 50% off and 85% right in sign). Trends between faces are barely tested. No measured case had a halogen, a precursor or a large ligand, or was on Mo or a compound.", "In all 26 whole reactions that were checked against tabulated enthalpies (of metal halides, carbonyls and RuO₄), all four methods put the way from the gaseous precursor to the film too far uphill, by a mean 1.6 to 1.9 eV a molecule (47% to 57% of the mean size). Their spread doesn't show this error, and how it's shared among the steps is unknown.", "A random 75 early fragments were searched again, about three times as hard and from another seed. In rev-vdW-DF2 that found a state over 0.1 eV lower (3% of a mean formation energy) in 6 of them, by at most 0.8 eV. The larger ones among them had had about 50 to 65 starts on PET-MAD, where later ones have 112."], "first_starts_that_became_something_else_on_PET-MAD": {"Al(CH3)2* + Br*": 70, "Al(CH2)(CH3)* + Br* + H*": 1, "Al(CH3)Br* + CH3*": 1}, "outcome": "No minimum was found in which it stays whole. In rev-vdW-DF2 the lowest of its starts relaxed to Al(CH3)2* + Br*.", "doubts": ["Some of these results are doubtful; see the notes after them."], "notes_on_the_results": {"doubts": ["It has a pose in rev-vdW-DF2 that counts as broken, though its Al–Br distance is only 3.29 Å, so whether it stays whole depends on where a bond is taken to end."]}, "run_times": ["a search for a fragment's poses with the learned potential PET-MAD (74 atoms): 631 s on 16 vCPUs (Intel Xeon).", "relaxations with a learned potential, and not DFT (74 atoms): 31 s on one shared H100.", "rev-vdW-DF2 relaxation of a slab, 3 runs (64 to 74 atoms): 78 to 602 s each on 16 vCPUs (AMD EPYC, Intel Xeon).", "rev-vdW-DF2 single point on a slab, with a search for lower electronic states, 2 runs (64 atoms): 122 to 322 s each on 16 vCPUs (AMD EPYC, Intel Xeon).", "r²SCAN+rVV10 single point on a slab, with a search for lower electronic states (64 atoms): 151 s on 16 vCPUs (AMD EPYC).", "optB88-vdW single point on a slab, with a search for lower electronic states (64 atoms): 45 s on 16 vCPUs (AMD EPYC).", "RPBE single point on a slab, with a search for lower electronic states (64 atoms): 29 s on 16 vCPUs (AMD EPYC)."]}